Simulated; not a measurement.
{"formula": "Cu2PtSe4", "space_group": "Imma", "property": "relaxed structure and formation energy", "method": {"name": "r²SCAN", "program": "dft", "known_error": "On compounds other than oxides and halides in our tests, it missed measured formation enthalpies by 0.06 eV per atom and volumes by 1.6% on average. Its competing phases and elements may have used any of our builds. Put on one zero, their energies agreed within 0.13 meV per atom in nine of ten, but about one magnetic run in fifty ended in another state."}, "notes": ["A learned potential took the relaxation's first steps, and DFT finished it. No distortion of lower symmetry was looked for, except any that an order of spins or orbitals brings, so the crystal may be unstable against one.", "The values with spin–orbit coupling rest on a further run, with no atom moved. All the others leave it out.", "The hull is built from a list of measured and predicted phases of these elements, in the same method. Most of those were relaxed by a learned potential and then loosely by DFT, which in a few left the potential's cell as it was.", "In our tests the cohesive energies of 22 transition metals missed by 0.4 eV per atom on average, and a compound carries its elements' errors in proportion.", "The states at the Fermi level are averaged over about 0.1 eV.", "A label such as Cu1 counts that element's sites, in the structure's order.", "The formation energy is relative to fcc Cu, fcc Pt and trigonal Se.", "Our list of phases has no other structure of this formula, so none was compared."], "values": {"formation_energy_eV_per_atom": -0.262, "energy_above_hull_meV_per_atom": 51, "cohesive_energy_eV_per_atom": 3.63, "band_gap_eV": 0.0, "states_at_fermi_level_per_eV_per_atom": 0.49, "unenhanced_sommerfeld_coefficient_mJ_per_K2_per_mol_of_atoms": 1.16, "density_g_per_cm3": 7.6, "volume_Å3_per_atom": 19.92, "magnetic_order": "none", "formation_energy_with_spin_orbit_eV_per_atom": -0.26, "band_gap_with_spin_orbit_eV": 0.0, "states_at_fermi_level_with_spin_orbit_per_eV_per_atom": 0.49, "dimensions_of_bonding": 3, "is_polar": false, "nearest_neighbours_Å": {"Cu–Se": 2.37, "Pt–Se": 2.51}, "neighbours": {"Cu1": "6 Se (4 at 2.45 and 2 at 2.66 Å) [CuSe₆ octahedron, angles 85 to 95°]", "Cu2": "4 Se (2 at 2.37 and 2 at 2.44 Å) [CuSe₄ tetrahedron, angles 96 to 113°]", "Pt": "6 Se at 2.51 Å [PtSe₆ octahedron, angles 86 to 94°]", "Se1": "3 Cu (1 at 2.37 and 2 at 2.45 Å) and 1 Pt at 2.51 Å", "Se2": "2 Cu at 2.44 and 2.66 Å and 2 Pt at 2.51 Å"}, "shortest_distances_of_other_pairs_Å": {"Cu–Cu": 3.53, "Pt–Pt": 3.66, "Cu–Pt": 3.71}, "lowest_mixture_of_other_formulas": [{"formula": "CuSe", "space_group": "P-3m1", "share_of_atoms": 0.571, "formation_energy_eV_per_atom": -0.203, "structure_is_from": "our own calculations"}, {"formula": "PtSe2", "space_group": "P-3m1", "share_of_atoms": 0.429, "formation_energy_eV_per_atom": -0.458, "structure_is_from": "the Materials Project"}], "energy_above_that_mixture_meV_per_atom": 51}, "structure": {"cell": {"a": 7.051, "b": 7.328, "c": 10.796}, "sites": [["Cu", "4c", 0.25, 0.25, 0.25], ["Cu", "4e", 0, 0.25, 0.6478], ["Pt", "4a", 0, 0, 0], ["Se", "8h", 0, 0.02, 0.2317], ["Se", "8i", 0.2437, 0.25, 0.0041]], "relaxed_in": "r²SCAN", "before_relaxation": {"source": "a calculated one from the Alexandria database", "space_group": "Imma", "cell": {"a": 7.077, "b": 7.445, "c": 10.884}, "sites": [["Cu", "4c", 0.25, 0.25, 0.25], ["Cu", "4e", 0, 0.25, 0.6475], ["Pt", "4a", 0, 0, 0], ["Se", "8h", 0, 0.0198, 0.2315], ["Se", "8i", 0.2429, 0.25, 0.0061]]}}, "notes_on_the_results": {"notes": ["Through its 6 Se, Cu1 shares edges with 2 Cu and 4 Pt, and corners with 6 Cu (Cu–Se–Cu 122 to 131°). Through its 4 Se, Cu2 shares corners with 6 Cu (Cu–Se–Cu 122 to 131°) and 6 Pt. Through its 6 Se, Pt shares edges with 4 Cu and 2 Pt, and corners with 6 Cu.", "No lower state came from starting with parallel or opposed spins."]}, "run_times": {"relaxation_and_ground_state": ["The learned potential PET-MAD, first guess at the structure, which DFT may not use (14 atoms): 10 s on 4 vCPUs (Intel Xeon).", "r²SCAN single point, 3 runs (14 atoms): from 10 s (5×5×5 k-mesh, light settings) to 37 s (45 k-points, spin-polarised) on 4 vCPUs, summing to 60 s.", "r²SCAN single point, 9 runs: from 7 s (14 atoms, 5×5×5 k-mesh, spin-polarised, light settings) to 63 s (28 atoms, 64 k-points, spin-polarised, light settings) on 16 vCPUs, summing to 3.8 min.", "r²SCAN relaxation (14 atoms, 144 k-points, 5 steps): 22 s on 16 vCPUs (Intel Xeon).", "r²SCAN single point with band energies (14 atoms, 180 k-points, bands at 141 k-points): 30 s on 16 vCPUs (Intel Xeon).", "r²SCAN single point with density of states (14 atoms, 4×4×4 k-mesh, 8×8×8 k-mesh for the density of states): 19 s on 16 vCPUs (Intel Xeon).", "r²SCAN+SOC single point with density of states (14 atoms, 4×4×4 k-mesh, 8×8×8 k-mesh for the density of states): 36 s on 16 vCPUs (AMD EPYC).", "Together these used 94 vCPU-minutes."]}}